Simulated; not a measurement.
{"formula": "Ba2Ge2Te5", "space_group": "Pna2_1", "property": "point defect", "of": {"defect": "Sb on Te's site", "site": ["Te", "4a", 0.0551, 0.6774, 0.9483]}, "method": {"name": "r²SCAN+rVV10 supercell at one k-point, searched from several starting structures in PBEsol, corrected for its size, and set against HSE06's band edges", "program": "VASP 6.6.1, with our DFT code for the band edges and the permittivity, our DFT code for the search for higher spins, and pydefect 0.10.1 for the correction", "known_error": "Twenty-four acceptors' levels were 0.26 eV from measured ones on average, and mostly too deep; formation energies were 0.5 eV off for Schottky and Frenkel pairs, nearly all in halides, and a like calculation of neutral oxygen vacancies was 0.8 eV off."}, "notes": ["Charges from +1 to −1 were calculated, in a supercell of 72 atoms whose images lie 13.6 Å apart. There, at one mean-value k-point, away from Γ, VASP relaxed ten defect structures with PBEsol, and then, with r²SCAN+rVV10, the best at each charge that the defect held. A relaxation stops, often at its first step in the second functional, once it is predicted to gain under 4 meV more in the first or 8 meV in the second, and that gain is counted. One that runs out of steps may have up to 50 meV left. The size correction (after Kumagai and Oba) uses a static permittivity of 13.5 to 14.6 by axis. Of three sites it is on the one that is lowest at a charge of −1, by 0.43 and 0.61 eV in PBEsol. Its other charges were started only there, and on another site its levels may differ. Of the five sites that Te has, only three were calculated.", "Only the nearest neighbours are listed, so longer bonds may be left out.", "The remaining notes are on the crystal's structure and ground state.", "Without spin–orbit coupling, a narrow gap in r²SCAN+rVV10 of a compound of Sb, Te, Hg or Tl can be too wide as well as too narrow."], "caution": "Some of these results are doubtful; see the notes after them.", "values": {"host_band_gap_eV": 1.35, "stable_charges": null, "transition_levels": [{"charges": "0/-1", "above_valence_band_eV": 0.57, "below_conduction_band_eV": 0.78}], "formation_energy_with_fermi_level_at_valence_band_top_eV": {"0": 0.88, "-1": 1.45}, "formation_energy_with_fermi_level_in_mid_gap_eV": 0.77, "growth_for_these_energies": {"favours_the_defect": "most", "chemical_potentials_from_elements_at_0_K_eV": {"Sb": 0.0, "Te": -0.27}, "in_equilibrium_with": ["elemental Ge", "elemental Sb", "solid BaTe from the Materials Project"]}, "unpaired_electrons": {"0": 1, "-1": 0}, "capture_of_a_carrier": {"charge_before": 0, "captures": "electron", "zero_phonon_line_eV": 0.78, "relaxation_energy_eV": 0.19, "mean_phonon_energy_meV": 15, "huang_rhys_factor": null, "classical_barrier_to_nonradiative_capture_eV": null, "emission_peak_if_radiative_eV": 0.59, "emission_width_at_300_K_eV": 0.24}}, "structure": {"cell": {"a": 13.426, "b": 9.211, "c": 9.993}, "sites": [["Ba", "4a", 0.1658, 0.1044, 0], ["Ba", "4a", 0.181, 0.0613, 0.4829], ["Ge", "4a", 0.0223, 0.3213, 0.6901], ["Ge", "4a", 0.0634, 0.5246, 0.3563], ["Te", "4a", 0.0044, 0.9545, 0.2382], ["Te", "4a", 0.0551, 0.6774, 0.9483], ["Te", "4a", 0.0811, 0.7013, 0.5549], ["Te", "4a", 0.2116, 0.3766, 0.2624], ["Te", "4a", 0.2151, 0.3441, 0.7178]], "relaxed_in": "r²SCAN+rVV10", "starting_structure": "a calculated one from the Materials Project"}, "ground_state": {"method": "r²SCAN+rVV10", "program": "our DFT code", "energy_above_hull_meV_per_atom": 0, "magnetic_order": "none"}, "notes_on_the_results": {"notes": ["Aligned by the mean electrostatic potential, HSE06's valence-band top lies 0.24 eV below r²SCAN+rVV10's, and its conduction-band bottom 0.14 eV above r²SCAN+rVV10's, whose gap is 0.96 eV with the supercell's settings. These values leave out spin–orbit coupling, which narrows the ground state's gap by 0.04 eV. Unless it is said below, a deep level stays put while those edges move, so its depth changes by that edge's shift.", "It isn't known whether the defect can turn positive.", "At a charge of −1, it has 2 Ge at 2.60 Å, where Te had 2 Ge at 2.62 Å. At a charge of 0, with one unpaired electron and 48% of the atoms' spin on one Sb, it has 2 Ge at 2.61 to 2.65 Å, where Te had 2 Ge at 2.62 Å.", "Where a closed shell's last filled and first empty orbitals lay close in energy and were at least partly localised, our DFT code relaxed it in r²SCAN+rVV10 both without spin and as a triplet. For the charge of +1, where they lay 0.13 eV apart, the triplet puts a hole into the valence band, and so isn't counted as a state of the defect; its total energy is 0.02 eV lower than the closed shell's. With the true, wider gap the defect might hold such a triplet, so the spin at +1 is unsure in r²SCAN+rVV10. No state with opposed spins and no net moment was sought.", "For the charge of +1 the higher spin is passed over only for how its spread carriers are counted. With the true, wider gap the defect might hold them otherwise than in r²SCAN+rVV10, and that spin might then be the lower. So the energy at a charge of +1 turns on that, and isn't settled. That leaves the list of stable charges unsettled.", "At a charge of 0 the defect can capture an electron from the conduction-band bottom, which frees 0.78 eV. The atoms then move, by 3.3 amu^½ Å in mass-weighted distance, and give 0.19 eV to phonons, so the emission peaks at 0.59 eV. Of that relaxation, 0.06 eV is the correction for the cell's size, mostly for the ions' polarisation beyond it. The motion and its forces are only those within the cell. By the forces that set off that motion, the phonons' mean energy is 15 meV. That makes the band 0.13 eV wide at half its height in the cold, and 0.24 eV at 300 K. The classical barrier to capture and the Huang–Rhys factor are too sensitive to the small forces that were left on the initial structure to be given. Any error in HSE06's gap passes into these energies. Stiff modes rule the phonons' mean energy, so a Huang–Rhys factor made from it would be a lower bound. In our tests in GaN, this method's emission peaks were 0.15 to 0.9 eV too low.", "This method gives each carrier all of its band edge's move from r²SCAN to HSE06, or none of it, though a carrier may really take a part. Carriers that several atoms near the defect share are given none, which may leave the calculated state too low at a charge of 0. Carriers in a wide orbital are given all of it, which raises the calculated state by 0.5 eV at a charge of +1, and may be too much. So the energy at a charge of +1 turns on that, and isn't settled.", "With two or more holes, this defect may have a lower structure than the search found, since the atoms around it can then bond or move in more ways than were tried. So the values that this is likeliest to change aren't given, and the others are for the structures that were found."]}, "run_times": {"this_property": ["Our DFT code, r²SCAN single point (36 atoms, 8 k-points): 46 s on 4 vCPUs (AMD EPYC).", "Our DFT code, r²SCAN single point (36 atoms, 36 k-points): 34 s on 16 vCPUs (AMD EPYC).", "Our DFT code, r²SCAN single point with band energies, 4 runs (36 atoms, 8 k-points): from 39 s (bands at 14 k-points) to 1.8 min (bands at 53 k-points) on 16 vCPUs (AMD EPYC), summing to 4.3 min.", "Our DFT code, HSE06 single point with band energies (36 atoms, 4 k-points, bands at 3 k-points): 6.3 min on 32 vCPUs (Intel Xeon).", "Our DFT code, r²SCAN single point with band energies (36 atoms, 24 k-points, bands at 4 k-points): 44 s on 16 vCPUs (Intel Xeon).", "Our DFT code, r²SCAN DFPT Γ-point phonons, permittivity and Born charges with their ground state (36 atoms, 24 k-points, further k-points of its own for the field's response): 23 min on 16 vCPUs (Intel Xeon).", "pydefect, finite-size charge corrections, 13 runs: 2 to 3 s each on 4 vCPUs (AMD EPYC), summing to 34 s.", "Our DFT code, r²SCAN+rVV10 relaxation of a supercell's atoms, to compare its spins, 2 runs (72 atoms, 1 k-point): 4.1 min (3 steps) and 12 min (spin-polarised, 4 steps) on 4 vCPUs (Intel Xeon).", "Its runs, timed or not, include those on the perfect crystal, and any on an element, but not those behind its hull of competing phases."]}}